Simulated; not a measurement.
{"formula": "CaIn", "space_group": "I4/mmm", "property": "surface energy and work function", "of": {"face": "(1 0 1)", "termination": "Ca, with Ca at 0.23 Å and 2 In at 0.41 Å beneath it as cut"}, "method": {"name": "r²SCAN on a slab", "program": "dft", "known_error": "In our r²SCAN tests, work functions were 0.2 eV too low on average and up to 0.7 (37 faces of 16 crystals), and five elements' mean surface energies within 21% of measurement; compounds' are untested."}, "notes": ["The surface stress is rough: in our test on one face of a metal, it went from 0.8 to 1.9 N/m with the mesh and the thickness.", "The cut breaks 19.5 Ca–In (3.35 to 3.41 Å) and 7.3 Ca–Ca (3.47 to 3.70 Å) bonds per nm², for the two new faces together.", "The slab is bare and stoichiometric. A learned potential (PET-OMat) chose its cut and starting positions, from which r²SCAN relaxed it. A reconstruction may have been missed, and no other thickness was tried."], "values": {"surface_energy_J_per_m2": 0.67, "work_function_eV": 3.18, "tensile_surface_stress_averaged_over_directions_N_per_m": 0.5, "outer_atoms_move_out_from_slab_middle_A": {"Ca": 0.08}}, "structure": {"cell": {"a": 7.361, "c": 8.34}, "sites": [["Ca", "4d", 0, 0.5, 0.25], ["Ca", "4e", 0, 0, 0.2078], ["In", "8h", 0.2822, 0.2822, 0]], "relaxed_in": "r²SCAN", "starting_structure": "a calculated one from the Materials Project", "slab": {"atoms": 24, "thickness_A": 16.6, "surface_cell": {"a": 6.67, "b": 6.67, "gamma": 67.0}}}, "ground_state": {"method": "r²SCAN", "program": "dft", "energy_above_hull_meV_per_atom": 0, "magnetic_order": "none"}, "notes_on_the_results": {"notes": ["Another cut of this face gives 0.76 J/m²."]}, "run_times": {"this_property": ["The learned potential PET-OMat, first guess at the structure, which DFT may not use (8 atoms): 9 s on 4 vCPUs (AMD EPYC).", "The learned potential PET-OMat, screening and relaxations of candidate slabs, 3 runs (at most 112 atoms): from 28 s (1 face) to 2.4 min (12 faces) on 16 vCPUs, summing to 3.4 min.", "r²SCAN relaxation in a fixed cell, 6 runs (cell with vacuum): from 22 s (24 atoms, 25 k-points, 4 steps) to 55 s (48 atoms, 15 k-points, 4 steps) on 16 vCPUs (AMD EPYC), summing to 3.2 min.", "r²SCAN single point, 7 runs: from 25 s (24 atoms, 64 k-points, cell with vacuum) to 80 s (48 atoms, 32 k-points, cell with vacuum) on 16 vCPUs, summing to 4.4 min.", "r²SCAN single point, 3 runs (8 atoms): from 14 s (1,024 k-points) to 32 s (972 k-points) on 4 vCPUs (AMD EPYC), summing to 77 s.", "Together these used 3.0 vCPU-hours.", "These runs were for 6 cuts of its faces together."]}}